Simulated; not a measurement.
{"material": "amorphous La₂Si₂O₇", "defect": "interstitial H", "method": "These results are calculated by density functional theory, in the hybrid HSE06 unless a key names another functional. The film is modelled by 6 periodic cells, with no surface, which were chosen from 8 for a low energy, a wide gap and few dangling bonds. First the learned potential PET-MAD-S 1.6 quenched them from the melt at about 70 K/ps, with springs to keep hot anions from pairing. r²SCAN then aged each by keeping whichever of over 100 local disturbances lowered it, and r²SCAN+rVV10 relaxed it to zero stress. Plain r²SCAN then relaxed its atoms once more. Each site is a random hollow of a cell. The film only relaxes about the defect, and isn't melted or annealed with it, so an impurity that was there during growth may be bonded otherwise. The search can move the defect by a bond or more, and to another place at each charge. Our plane-wave PAW DFT code relaxed each charge at fixed volume and spin, first in r²SCAN (500 eV) from distorted starts and from the neighbouring charges' structures, and then in HSE06 (450 eV) from the best of those, at Γ. Spin–orbit coupling and zero-point motion are left out. Charged cells have Kumagai and Oba's correction, and vertical levels that of Gake et al., both in our own code, with the film's dielectric constants from perturbation theory in r²SCAN, at Γ in one to three of its cells.", "known_error": "In our tests, mostly on vacancies, H and main-group guests in oxides and nitrides, a site's thermodynamic level in HSE06 moved by 0.05 eV in VASP at the same structures (root mean square), by 0.2 in a cell four times as large, and by 0.2 with 60% more starts, which moved a mean of six sites by 0.1. Most hardly moved, and a few by 1 eV or more. Those starts moved HSE06's vertical levels by 0.4 eV, and formation energies in both HSE06 and r²SCAN by 0.2, apart from two sites in Si₃N₄. Where we compared them, HSE06's gaps of such cells lay from about 1.5 eV under measured ones (SiO₂ and AlN) to about 1 over (Nb₂O₅), so whether a level near an edge is in a real film's gap isn't settled.", "check_against_measurements": "In HSE06, eleven vertical levels in amorphous oxides were 0.9 eV from measured absorption, photoemission and detrapping energies (root mean square), which misses our bar of 0.6, though an absorption also has the attraction that these leave out. The error in a change was 1.2 eV, against 2.1 for predicting none. HSE06's thermodynamic levels in two silicate glasses failed against redox potentials in melts: under 80% of pairs were in order, and changes were worse than predicting none. A melt compensates each charge and these cells don't, and the errors follow the defect's charge, by about 1 eV for each unit.", "definitions": "A level is the Fermi level at which two relaxed charges are equal in energy, whatever barrier lies between them. A vertical level keeps the atoms of its first charge, and has no attraction between electron and hole. Each method's edges are its own highest filled and lowest empty levels of the same cell with nothing added. They can be tail states, and they and the film's own traps can lie on the miscoordinated atoms that a fast quench leaves. U is the level at which a charge gains an electron less that at which it loses one. It is given only at sites where every carrier is on or beside the defect, so its mean needn't be the difference of the mean levels. A carrier counts as spread if under about half of it lies in a sphere of 15 atoms' volume. So small a cell can't hold a shallow, hydrogen-like state. A state with no unpaired electron is spin-restricted. Each method has its own state of each charge, which is the lowest that it found, except that one with a spread carrier has to be 0.7 eV lower to count, and one with a carrier trapped elsewhere 0.5 eV. Charges that weren't tried can be lower, as the film itself can trap further carriers. A bond is any contact within 0.45 Å of the covalent radii's sum that no third atom bridges at over 80°. Formation energies have the Fermi level at the method's own valence edge, and exchange atoms with H₂ molecules. They leave out what the glass itself gained, where undoing the defect shows a gain.", "charges_tried": ["+1", "0", "−1"], "sites": 6, "levels": [{"charges": "+1/0", "above_valence_edge_in_hse06_ev": {"mean": 5.11, "standard_deviation": 0.43, "sites": 6}, "below_conduction_edge_in_hse06_ev": {"mean": 0.72, "standard_deviation": 0.26, "sites": 6}, "above_valence_edge_by_site_in_hse06_ev": [5.89, 5.33, 5.0, 4.9, 4.77, 4.78], "above_valence_edge_where_all_carriers_are_on_or_beside_the_defect_in_hse06_ev": {"mean": 5.25, "standard_deviation": 0.48, "sites": 4}, "above_valence_edge_in_r2scan_ev": {"mean": 4.2, "standard_deviation": 0.23, "sites": 6}, "notes_on_hse06": ["At 4 of the 6 sites the spin changes on the atoms beside the H, and hardly on the H itself.", "At 2 of the 6 sites a carrier lies mainly on the film's atoms beyond the defect's first neighbours at charge 0, in a trap that the film has anyway or that the defect made."]}, {"charges": "0/−1", "above_valence_edge_in_hse06_ev": {"mean": 2.43, "standard_deviation": 0.42, "sites": 6}, "below_conduction_edge_in_hse06_ev": {"mean": 3.4, "standard_deviation": 0.46, "sites": 6}, "above_valence_edge_by_site_in_hse06_ev": [2.05, 2.46, 2.77, 2.84, 1.79, 2.68], "above_valence_edge_where_all_carriers_are_on_or_beside_the_defect_in_hse06_ev": {"mean": 2.27, "standard_deviation": 0.43, "sites": 4}, "above_valence_edge_in_r2scan_ev": {"mean": 1.67, "standard_deviation": 0.38, "sites": 6}, "notes_on_hse06": ["At 4 of the 6 sites the spin changes on the atoms beside the H, and hardly on the H itself.", "At 2 of the 6 sites a carrier lies mainly on the film's atoms beyond the defect's first neighbours at charge 0, in a trap that the film has anyway or that the defect made."]}, {"charges": "+1/−1", "above_valence_edge_in_hse06_ev": {"mean": 3.77, "standard_deviation": 0.25, "sites": 6}, "below_conduction_edge_in_hse06_ev": {"mean": 2.06, "standard_deviation": 0.14, "sites": 6}, "above_valence_edge_by_site_in_hse06_ev": [3.97, 3.89, 3.89, 3.87, 3.28, 3.73], "above_valence_edge_in_r2scan_ev": {"mean": 2.93, "standard_deviation": 0.24, "sites": 6}}], "vertical_levels": [{"from_charge": "0", "to_charge": "+1", "above_valence_edge_in_hse06_ev": {"mean": 2.65, "standard_deviation": 0.91, "sites": 3}, "below_conduction_edge_in_hse06_ev": {"mean": 3.35, "standard_deviation": 0.99, "sites": 3}, "above_valence_edge_by_site_in_hse06_ev": [2.04, 2.21, 3.7, null, null, null], "notes_on_hse06": ["At 3 of the 6 sites there is no value, as a carrier lay away from the defect, the orbital nearest the gap wasn't the defect's, the changed state wasn't found on it, or a calculation failed. The mean leaves such sites out."]}, {"from_charge": "0", "to_charge": "−1", "above_valence_edge_in_hse06_ev": {"mean": 5.82, "standard_deviation": 0.07, "sites": 2}, "below_conduction_edge_in_hse06_ev": {"mean": 0.21, "standard_deviation": 0.26, "sites": 2}, "above_valence_edge_by_site_in_hse06_ev": [5.77, 5.87, null, null, null, null], "notes_on_hse06": ["At 4 of the 6 sites there is no value, as a carrier lay away from the defect, the orbital nearest the gap wasn't the defect's, the changed state wasn't found on it, or a calculation failed. The mean leaves such sites out."]}, {"from_charge": "−1", "to_charge": "0", "above_valence_edge_in_hse06_ev": {"mean": 0.24, "standard_deviation": 0.18, "sites": 4}, "below_conduction_edge_in_hse06_ev": {"mean": 5.65, "standard_deviation": 0.34, "sites": 4}, "above_valence_edge_by_site_in_hse06_ev": [0.1, null, 0.29, 0.48, null, 0.11], "notes_on_hse06": ["At 2 of the 6 sites there is no value, as a carrier lay away from the defect, the orbital nearest the gap wasn't the defect's, the changed state wasn't found on it, or a calculation failed. The mean leaves such sites out."]}], "u_by_charge_in_hse06_ev": {"0": {"mean": -2.98, "standard_deviation": 0.66, "sites": 4}}, "states_in_hse06": [{"charge": "+1", "sites_by_where_its_carriers_lie": {"on or beside the defect": 6}, "sites_where_it_is_the_lowest_of_the_charges_tried_somewhere_in_the_gap": 6, "sites_by_unpaired_electrons": {"0": 6}, "bonds_of_the_added_H": {"O": {"mean_number": 1.0, "mean_length_angstrom": 0.99}, "La": {"mean_number": 0.5, "mean_length_angstrom": 2.73}}, "formation_energy_in_hse06_ev": {"mean": -3.27, "standard_deviation": 0.23, "sites": 6}, "formation_energy_in_r2scan_ev": {"mean": -2.41, "standard_deviation": 0.25, "sites": 6}}, {"charge": "0", "sites_by_where_its_carriers_lie": {"on or beside the defect": 4, "some trapped elsewhere in the film": 2}, "sites_where_it_is_the_lowest_of_the_charges_tried_somewhere_in_the_gap": 0, "sites_by_unpaired_electrons": {"1": 6}, "sites_by_element_with_most_spin": {"La": 4, "Si": 2}, "the_guests_spin_and_bonds_are_of": "the 4 of these sites with no carrier elsewhere", "spin_on_the_added_H_where_the_state_has_unpaired_electrons": {"mean": 0.03, "standard_deviation": 0.02, "sites": 4}, "bonds_of_the_added_H": {"O": {"mean_number": 1.0, "mean_length_angstrom": 0.99}, "La": {"mean_number": 0.8, "mean_length_angstrom": 2.59}}, "formation_energy_in_hse06_ev": {"mean": 1.84, "standard_deviation": 0.38, "sites": 6}, "formation_energy_in_r2scan_ev": {"mean": 1.8, "standard_deviation": 0.27, "sites": 6}}, {"charge": "−1", "sites_where_it_is_the_lowest_of_the_charges_tried_somewhere_in_the_gap": 6, "sites_by_unpaired_electrons": {"0": 6}, "bonds_of_the_added_H": {"La": {"mean_number": 2.7, "mean_length_angstrom": 2.42}, "Si": {"mean_number": 0.3, "mean_length_angstrom": 1.62}}, "formation_energy_in_hse06_ev": {"mean": 4.28, "standard_deviation": 0.36, "sites": 6}, "formation_energy_in_r2scan_ev": {"mean": 3.46, "standard_deviation": 0.34, "sites": 6}}], "film": {"cells": 6, "atoms_in_a_cell": {"La": 20, "O": 70, "Si": 20}, "atoms_of_all_its_cells_by_number_of_bonds_in_r2scan": {"La": {"6": 12, "7": 42, "8": 59, "9": 7}, "O": {"2": 26, "3": 247, "4": 147}, "Si": {"4": 120}}, "density_in_r2scan_rvv10_g_per_cm3": 4.7, "static_dielectric_constant_in_r2scan": 13.55, "electronic_dielectric_constant_in_r2scan": 3.26, "gap_in_hse06_ev": 5.83, "gap_in_r2scan_ev": 4.61, "cells_found_to_trap_one_hole_stably_with_nothing_added_in_hse06": "6 of 6", "level_of_that_hole_above_valence_edge_in_hse06_ev": {"mean": 1.02, "standard_deviation": 0.19, "sites": 6}, "cells_found_to_trap_one_electron_stably_with_nothing_added_in_hse06": "6 of 6", "level_of_that_electron_above_valence_edge_in_hse06_ev": {"mean": 5.15, "standard_deviation": 0.28, "sites": 6}}, "run_times": ["a batch of r²SCAN relaxations in our DFT code, 123 runs (110 to 111 atoms): 13 to 1,869 s each on 16 vCPUs (AMD EPYC, Intel Xeon).", "a batch of HSE06 relaxations in our DFT code, 37 runs (2 to 111 atoms): 13 to 1,191 s each on 16 vCPUs (AMD EPYC, Intel Xeon).", "a batch of HSE06 single points in our DFT code, 6 runs (111 atoms): 86 to 206 s each on 16 vCPUs (AMD EPYC)."]}